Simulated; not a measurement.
{"formula": "NaHoNiWO6", "space_group": "P2_1", "property": "lattice thermal conductivity", "of": {"temperature_K": 600}, "method": {"name": "the phonons' Boltzmann equation with three-phonon, four-phonon and isotope scattering but none by spins, and wave-like tunnelling between branches, on forces from r²SCAN+U", "program": "Our DFT code, phono3py 4.13 and FourPhonon 1.3, with our own scripts for the force constants", "known_error": "In our test of r²SCAN near 300 K on 7 crystals with such strongly damped phonons, it was typically a factor of 1.4 from the measured value, and mostly too low. None of those was a metal or a magnet, or held hydrogen."}, "notes": ["The crystal is taken as perfectly ordered, and any mixing of its elements on one kind of site, as in a solid solution, would usually lower the conductivity, and greatly if their masses differ widely.", "The conductivity is a mean over directions, for the perfect lattice as it is at 0 K, whether or not that survives to this temperature.", "The force constants were fitted to the forces in 70 randomly displaced supercells, with Born charges found by perturbation theory in our DFT code with PBEsol+U, on the crystal as relaxed in that, with a U of 6.2 eV on Ni and 6.2 eV on W.", "The forces are those of the antiferromagnetic state that was calculated, at 0 K. Heat that the spins carry is left out, and so is their scattering of phonons. That scattering would lower the lattice's part, above all where the spins are disordered. In our test at 300 K, MnF₂, MnO and MnTe, and NiO and Fe₂O₃ with a U, came out at 0.7 to 1.4 times their measured conductivities, but Cr₂O₃ at 3.4 times.", "The strongest bonds set the cubic forces' share, which says little of a loosely held atom.", "The carriers' medians are weighted by the heat that each mode carries, and that of the free path needn't be the product of the other two. These medians follow whichever modes still carry the heat, so more scattering can raise them.", "Branches are counted from the lowest at each wavevector.", "The phonons' mesh has 315 wavevectors, and a listed mode's share of the heat is that of all its equivalent wavevectors together. The modes nearest Γ also stand for the longer waves that the mesh misses, so their shares, and those of the lowest frequencies, depend on the mesh.", "Tunnelling between branches is in the conductivity, and is left out of the shares of the heat and of the medians.", "The 4f levels of Ho, which scatter phonons and hold heat in a real crystal, are left out.", "The heat capacity and the diffusivity too are the vibrations' alone.", "Wavevectors q are in the reciprocal axes of the conventional cell.", "Our tests of these vibrations against measurement had no crystal with a partly filled 4f shell in the core.", "The values leave out spin–orbit coupling.", "The remaining notes are on the crystal's structure and ground state.", "Ho is calculated as trivalent, with its 4f electrons held in the core, so their moment and levels are left out. Its PAW file is pslibrary's, regenerated with an added f projector that was set by agreement with VASP.", "In our tests on oxides of divalent Mn or Ni, the gap in r²SCAN with a U was mostly too narrow, by up to 1.8 eV.", "With spin–orbit coupling a gap in r²SCAN+U is usually too narrow, so it needn't be nearer the real one than the gap without.", "The ground state's values with spin–orbit coupling are our DFT code's without it, plus the changes that VASP finds in r²SCAN+U, since our DFT code can't add it with our PAW files that hold 4f electrons in the core.", "r²SCAN+U can choose the wrong magnetic order, or give one to a crystal that really has none."], "caution": "Some of these results are doubtful; see the notes after them.", "structure": {"cell": {"a": 5.298, "b": 5.492, "c": 7.731, "beta": 90.11}, "sites": [["Na", "2a", 0.2458, 0, 0.0016], ["Ho", "2a", 0.2659, 0.1056, 0.5007], ["Ni", "2a", 0.2498, 0.5445, 0.7497], ["W", "2a", 0.239, 0.5394, 0.2348], ["O", "2a", 0.0565, 0.2185, 0.779], ["O", "2a", 0.0762, 0.238, 0.2167], ["O", "2a", 0.1423, 0.5039, 0.4955], ["O", "2a", 0.3293, 0.5696, 0.0095], ["O", "2a", 0.4385, 0.8193, 0.3155], ["O", "2a", 0.4649, 0.845, 0.6854]], "relaxed_in": "r²SCAN+U (U = 2.4 eV on Ni and 3 eV on W)", "starting_structure": "a calculated one from the Open Quantum Materials Database"}, "values": {"conductivity_W_per_m_K": 2.4, "conductivity_by_axis_W_per_m_K": {"a": 2.5, "b": 2.6, "c": 2.1}, "isotopically_pure_conductivity_W_per_m_K": 2.4, "conductivity_in_100_nm_grains_W_per_m_K": 1.9, "conductivity_by_axis_within_one_100_nm_grain_W_per_m_K": {"a": 2.0, "b": 2.2, "c": 1.6}, "frequency_below_which_heat_is_carried_in_100_nm_grains_cm-1": {"50%": 57, "90%": 205}, "percent_of_heat_by_the_lowest_three_branches_in_100_nm_grains": 79, "lattice_thermal_diffusivity_mm2_per_s": 0.7, "isochoric_heat_capacity_MJ_per_m3_K": 3.42, "heat_carriers": {"median_free_path_nm": 24, "median_speed_km_per_s": 2.8, "median_lifetime_ps": 7.5, "percent_of_heat_capacity_that_carries_half_the_heat": 0.32}, "frequency_below_which_heat_is_carried_cm-1": {"50%": 50, "90%": 163}, "percent_of_heat_by_frequency_cm-1": {"0 to 50": 50, "50 to 100": 36, "100 to 150": 3, "150 to 200": 3, "200 to 250": 1, "250 to 300": 0, "300 to 350": 1, "350 to 400": 1, "over 400": 4}, "percent_of_heat_by_branch": {"1": 32, "2": 27, "3": 26, "4": 1, "5": 1, "6": 0, "7 to 60": 13}, "modes_that_carry_the_most_heat": [{"branch": 3, "at": "q = (1/9, 0, 0)", "equivalent_wavevectors": 2, "frequency_cm-1": 39, "speed_km_per_s": 5.4, "lifetime_ps": 20, "percent_of_heat": 5.5}, {"branch": 1, "at": "q = (0, 0, 1/5)", "equivalent_wavevectors": 2, "frequency_cm-1": 25, "speed_km_per_s": 2.8, "lifetime_ps": 39, "percent_of_heat": 4.0}, {"branch": 3, "at": "q = (0, 1/7, 0)", "equivalent_wavevectors": 2, "frequency_cm-1": 49, "speed_km_per_s": 5.3, "lifetime_ps": 10.0, "percent_of_heat": 3.7}, {"branch": 2, "at": "q = (0, 0, 1/5)", "equivalent_wavevectors": 2, "frequency_cm-1": 27, "speed_km_per_s": 2.9, "lifetime_ps": 32, "percent_of_heat": 3.4}, {"branch": 2, "at": "q = (1/9, 1/7, 0)", "equivalent_wavevectors": 4, "frequency_cm-1": 34, "speed_km_per_s": 3.0, "lifetime_ps": 17, "percent_of_heat": 3.2}, {"branch": 3, "at": "q = (0, 0, 1/5)", "equivalent_wavevectors": 2, "frequency_cm-1": 46, "speed_km_per_s": 5.1, "lifetime_ps": 9.4, "percent_of_heat": 3.2}, {"branch": 1, "at": "q = (1/9, 0, 0)", "equivalent_wavevectors": 2, "frequency_cm-1": 21, "speed_km_per_s": 3.1, "lifetime_ps": 34, "percent_of_heat": 3.1}, {"branch": 1, "at": "q = (1/9, 1/7, 0)", "equivalent_wavevectors": 4, "frequency_cm-1": 31, "speed_km_per_s": 2.7, "lifetime_ps": 19, "percent_of_heat": 2.9}], "heat_capacity_weighted_anharmonic_linewidth_percent_of_frequency": 5.4, "cubic_forces_at_classical_thermal_displacements_percent_of_harmonic": 22, "four_phonon_percent_of_heat_carrying_phonons_scattering": 9, "tunnelling_percent_of_conductivity": 26}, "ground_state": {"method": "r²SCAN+U", "program": "our DFT code", "energy_above_hull_meV_per_atom": 8, "magnetic_order_without_4f_moments": "antiferromagnetic"}, "notes_on_the_results": {"notes": ["The conductivity would be 7% higher without four-phonon scattering, and unchanged in the relaxation-time approximation.", "Our own correction for the longest sound waves, which phono3py's mesh samples poorly, gives 15% of the conductivity.", "The grains' walls are taken to scatter every phonon. The conductivity in grains includes 0.62 W/(m K) of tunnelling, which was calculated again with the walls' scattering added to the modes' widths. The values by axis within one grain include tunnelling.", "Tunnelling isn't calculated again for the mean values without four-phonon scattering and with one isotope of each element, but is held at 0.62 W/(m K).", "By the fitted force constants, the lowest optical mode at Γ is 88 cm⁻¹, moving the atoms mostly along a, with 54% of its kinetic energy on W, 25% on Ho and 12% on O; and the lowest mode of the waves that double the cell, at q = (0, 0, 1/2), is 49 cm⁻¹, moving the atoms mostly along a, with 42% of its kinetic energy on Ho, 34% on W and 15% on O. A mode can be low because its atoms are heavy, so these shares needn't show which atom is held most loosely.", "At 600 K its phonons are strongly damped. Heat then also shifts their frequencies, which is left out, and can change the value by a third or more.", "A separate calculation of its harmonic spectrum, by frozen waves, found no imaginary mode at its own wavevectors.", "The remaining notes are on the crystal's structure and ground state.", "The ground state's band edges weren't searched for again with spin–orbit coupling, so its gap with that may be too wide."]}, "run_times": {"this_property": ["Drawing of randomly displaced supercells: 5 s on 4 vCPUs (AMD EPYC).", "Our DFT code, r²SCAN+U single point, 74 runs (spin-polarised): from 41 s (200 atoms, 1 k-point) to 4.5 min (200 atoms, 4 k-points) on 16 vCPUs (Intel Xeon), summing to 2.4 h.", "Our DFT code, PBEsol+U single point, 2 runs (40 atoms, spin-polarised): 46 s (24 k-points) and 3.0 min (96 k-points) on 16 vCPUs (Intel Xeon).", "Our DFT code, PBEsol+U relaxation (40 atoms, 24 k-points, spin-polarised, 8 steps): 2.9 min on 16 vCPUs (Intel Xeon).", "Our DFT code, PBEsol+U single point with band energies, 3 runs (40 atoms, 96 k-points, spin-polarised): from 4.2 min (bands at 9 k-points) to 8.7 min (bands at 74 k-points) on 16 vCPUs (Intel Xeon), summing to 20 min.", "Our DFT code, PBEsol+U DFPT permittivity and Born charges with their ground state (40 atoms, 24 k-points, 96-point k-mesh for the field's response in a reduced basis, spin-polarised): 23 min on 16 vCPUs (Intel Xeon).", "phono3py and FourPhonon, phonon Boltzmann transport with three-phonon scattering and randomly sampled four-phonon processes, after a fit of force constants to given forces (20 atoms, 315 three-phonon q-points): 12 min on 16 vCPUs (Intel Xeon).", "Together these used 55 vCPU-hours."]}}